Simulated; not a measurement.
{"formula": "NaSF5", "space_group": "Pnma", "property": "electric field gradients and quadrupole couplings", "method": {"name": "r²SCAN", "program": "dft", "known_error": "In our tests on 74 crystals, 83 quadrupole couplings of various elements lay typically 10% from the measured ones, and within 25% four times in five, though small ones can be far off."}, "notes": ["The gradients are for atoms at rest. Vzz is the tensor's principal value of largest size. A coupling is the size of eQVzz/h, for the isotope's tabulated quadrupole moment Q (Stone, IAEA, INDC(NDS)-0833, 2021). A site's number counts its element's sites in the structure's order.", "The remaining notes are on the crystal's structure and ground state.", "The gap of a halide in r²SCAN is typically 25 to 35% too narrow, by our tests."], "caution": "Some of these results are doubtful; see the notes after them.", "structure": {"cell": {"a": 9.467, "b": 5.63, "c": 7.345}, "sites": [["Na", "4c", 0.0072, 0.25, 0.1594], ["S", "4c", 0.2741, 0.25, 0.8753], ["F", "4c", 0.3156, 0.25, 0.0862], ["F", "8d", 0.1017, 0.5369, 0.3502], ["F", "8d", 0.146, 0.027, 0.948]], "relaxed_in": "r²SCAN", "starting_structure": "a guess, made by putting other elements into another crystal's structure, and relaxing or resizing it with learned potentials"}, "values": {"sites": {"Na": {"Vzz_1e21_V_per_m2": 0.63, "asymmetry": 0.83, "Vzz_axis": "at 89° to its shortest bond (to F)", "isotope": "23Na", "quadrupole_coupling_size_MHz": 1.6, "highest_NQR_line_MHz": 0.886}, "S": {"Vzz_1e21_V_per_m2": -14.2, "asymmetry": 0.02, "isotope": "33S", "quadrupole_coupling_size_MHz": 23.9, "highest_NQR_line_MHz": 11.9}, "F1": {"Vzz_1e21_V_per_m2": 28.6, "asymmetry": 0.03}, "F2": {"Vzz_1e21_V_per_m2": 21.3, "asymmetry": 0.03}, "F3": {"Vzz_1e21_V_per_m2": 16.9, "asymmetry": 0.12}}}, "ground_state": {"method": "r²SCAN", "program": "dft", "energy_above_hull_meV_per_atom": 60, "magnetic_order": "none"}, "notes_on_the_results": {"notes": ["Where the asymmetry is near 1, Vzz's sign and axis say little."]}, "run_times": {"this_property": ["r²SCAN single point with electric field gradients (28 atoms, 96 k-points): 12 s on 16 vCPUs (Intel Xeon)."]}}